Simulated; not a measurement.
{"formula": "Cu2Al2TeS3", "space_group": "C2", "property": "effective masses", "method": {"name": "r²SCAN without spin–orbit coupling or phonons, as the bare bands' conductivity masses, averaged over each edge's carriers at 300 K", "program": "The DFT code and BoltzTraP2 26.3.1", "known_error": "In our tests against HSE06 with spin–orbit coupling, r²SCAN's mean masses were 8% off for the electrons of 12 semiconductors and 13% off for the holes of nine, which were mostly too light."}, "notes": ["A carrier's mass is the harmonic mean over directions.", "The distance to the next band is the least at one k-point, among the states within 0.1 eV of the edge.", "Spin–orbit coupling on its heavy atoms can change the masses markedly.", "The remaining notes are on the crystal's structure and ground state.", "r²SCAN puts Cu's and Ag's filled d levels too high, so such a compound's gap is typically 0.6 to 1.1 eV too narrow, and can close."], "values": {"electron_mass_mₑ": 0.29, "electron_masses_by_direction_mₑ": {"at 6° from the normal to the ab plane": 0.27, "along b": 0.29, "at 6° from a": 0.32}, "electron_density_of_states_mass_mₑ": 0.28, "effective_density_of_conduction_states_at_300_K_per_cm3": 3.8e+18, "conduction_bottom_at": "Γ", "distance_to_the_next_conduction_band_eV": 0.96, "hole_mass_mₑ": 0.9, "hole_masses_by_direction_mₑ": {"at 25° from the normal to the ab plane": 0.46, "along b": 1.2, "at 25° from a": 3.0}, "hole_density_of_states_mass_mₑ": 1.1, "effective_density_of_valence_states_at_300_K_per_cm3": 2.9e+19, "valence_top_at": "Γ", "distance_to_the_next_valence_band_eV": 0.08}, "structure": {"cell": {"a": 12.077, "b": 5.477, "c": 5.485, "beta": 116.09}, "sites": [["Cu", "4c", 0.1373, 0, 0.861], ["Al", "4c", 0.1322, 0.5438, 0.4005], ["Te", "2a", 0, 0.2655, 0], ["S", "2b", 0, 0.7721, 0.5], ["S", "4c", 0.2501, 0.2784, 0.7402]], "relaxed_in": "r²SCAN", "starting_structure": "a calculated one from the Open Quantum Materials Database"}, "ground_state": {"method": "r²SCAN", "program": "dft", "energy_above_hull_meV_per_atom": 46, "magnetic_order": "none"}, "run_times": {"this_property": ["r²SCAN single point with band energies (8 atoms, 60 k-points, bands at 94 k-points): 29 s on 4 vCPUs (Intel Xeon).", "r²SCAN single point with band energies, 4 runs (8 atoms, 60 k-points): from 11 s (bands at 320 k-points) to 20 s (bands at 288 k-points) on 16 vCPUs, summing to 69 s.", "BoltzTraP2, band interpolation and Boltzmann transport (8 atoms, 4 bands, 626 irreducible k-points): 6 s on 4 vCPUs (AMD EPYC).", "Together these used 21 vCPU-minutes."]}}